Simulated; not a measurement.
{"formula": "BaSr2LaIn4", "space_group": "R-3m", "property": "plasma frequency and Fermi velocity", "method": {"name": "r²SCAN", "program": "The DFT code and BoltzTraP2 26.3.1", "known_error": "In our tests on 28 metals, its plasma frequencies missed the measured ones by 13% in the median and were mostly too high, most of all in the magnets Fe and FeSn, at 1.7 and 2.6 times the measured."}, "notes": ["BoltzTraP2 interpolated the bands from 1513 irreducible k-points. The sums over the Fermi surface are at 300 K, without spin–orbit coupling. The plasma frequency is Drude's, unscreened. All electrons are taken to have one mean free path λ, which isn't calculated. Correlations that make electrons heavier are left out."], "structure": {"cell": {"a": 5.76, "c": 28.407}, "sites": [["Ba", "3a", 0, 0, 0], ["Sr", "6c", 0, 0, 0.2508], ["La", "3b", 0, 0, 0.5], ["In", "6c", 0, 0, 0.127], ["In", "6c", 0, 0, 0.3815]], "relaxed_in": "r²SCAN", "starting_structure": "a calculated one from the Alexandria database"}, "values": {"plasma_frequency_eV": 3.72, "rms_fermi_velocity_1e5_m_per_s": 5.12, "resistivity_times_mean_free_path_1e-16_ohm_m2": 19.8, "lowest_plasma_frequency_eV": 3.62, "highest_plasma_frequency_eV": 3.78, "resistivity_times_mean_free_path_along_best_axis_1e-16_ohm_m2": 18.9, "resistivity_times_mean_free_path_along_worst_axis_1e-16_ohm_m2": 21.9}, "ground_state": {"method": "r²SCAN", "program": "dft", "energy_above_hull_meV_per_atom": 44, "magnetic_order": "none"}, "notes_on_the_results": {"notes": ["The plasma frequency is 3.78 eV in the ab plane and 3.62 along c, with a root mean square of 3.72. On their own k-mesh, these sums have 0.69 states per eV and atom at the Fermi level.", "The resistivity times λ is 18.9 × 10⁻¹⁶ Ω m² in the ab plane and 21.9 along c, with a harmonic mean of 19.8."]}, "run_times": {"this_property": ["r²SCAN single point with band energies (8 atoms, 196 k-points, bands at 35 k-points): 18 s on 4 vCPUs (AMD EPYC).", "r²SCAN single point with band energies, 8 runs (8 atoms, 196 k-points): from 12 s (bands at 98 k-points) to 38 s (bands at 1,513 k-points) on 16 vCPUs (AMD EPYC), summing to 2.6 min.", "BoltzTraP2, band interpolation and Boltzmann transport, 5 runs (8 atoms, 5 bands): from 3 s (35 irreducible k-points) to 14 s (1,513 irreducible k-points) on 4 vCPUs (AMD EPYC), summing to 32 s.", "Together these used 45 vCPU-minutes."]}}